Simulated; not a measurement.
{"formula": "Na2UTe3", "space_group": "C2/m", "property": "orbital make-up of the electronic states", "method": {"name": "r²SCAN+rVV10, with Löwdin's projections of the states", "program": "our DFT code", "known_error": "In our tests on 61 crystals, our DFT code and VASP agreed within 0.05 eV on a centre and 1 point on a share nine times in ten, but another choice of orbitals often changes a share by 10 to 60% of itself, and typically moves a centre by 0.1 eV, or by 0.3 for an early metal's d and 0.7 for a metal's p."}, "notes": ["Our DFT code projects the states on free atoms' orbitals, made orthogonal by Löwdin's method, and our own script averages over energy, so counts and shares are approximate.", "A shell's centre is the mean energy of the middle 80% of its filled states, over all its element's atoms, and its marks are the means around their 10% and 90% points. Its count includes its share of the bonds, so a formally empty shell has one too.", "Energies are from the Fermi level, and states are counted down to −12 eV, or −17 for U 6d, Te 5s and Te 5p. A shell may have gaps between its marks, so its centre is a mean and needn't be a level. Weight in a distant band can pull a mark far out, and the centre too.", "In reality the 5f states of U are much changed by spin–orbit coupling and by correlation, which are left out, so their figures are only a rough guide.", "Densities of states are of both spins, and are converged to about 5%, except beside narrow peaks and in dips. Those at the Fermi level are averaged over about 0.1 eV, so beside a steep edge they take in its tail.", "The rest of the states lies in shells that aren't named, such as most elements' outer s, or in no orbital, as between the atoms. Most metals' empty p shells aren't projected on, so their neighbours' counts and shares take in part of that weight.", "The d shell of U is wide enough to take in part of the neighbours' states, so its weight in the filled states and at the Fermi level can be too high.", "These states are calculated without spin–orbit coupling, which would split Te 5p.", "The remaining notes are on the crystal's structure and ground state.", "A partly filled 5f shell has several states in r²SCAN, and a calculation can end in one that is up to 0.1 eV per atom above the lowest, with another gap and another ranking of the magnetic orders. In our tests, r²SCAN's volumes for metals with moments on uranium ran from 4% too small to 7% too large.", "DFT can miss strong correlation in the 5f bands of uranium, so the real states at the Fermi level may be quite different.", "The ground state's two gaps alone don't show whether spin–orbit coupling has inverted the bands.", "r²SCAN+rVV10 can give a metal moments that are too large, or that the real one lacks, and can choose the wrong order."], "caution": "The crystal's structure or ground state is in some doubt; see the notes after the results.", "structure": {"cell": {"a": 7.732, "b": 13.392, "c": 7.815, "beta": 109.29}, "sites": [["Na", "2a", 0, 0, 0], ["Na", "2d", 0, 0.5, 0.5], ["Na", "4g", 0, 0.3395, 0], ["U", "4h", 0, 0.1674, 0.5], ["Te", "4i", 0.2296, 0, 0.737], ["Te", "8j", 0.2455, 0.175, 0.2626]], "relaxed_in": "r²SCAN+rVV10", "starting_structure": "a calculated one, made by putting other elements into a structure from the Materials Project or the Crystallography Open Database and relaxing it with the learned potential PET-OMat"}, "values": {"filled_shells": {"U 6d": {"electrons_per_atom": 2.4, "centre_eV": null, "lower_mark_eV": null, "upper_mark_eV": -1.6}, "U 5f": {"electrons_per_atom": 2.9, "centre_eV": -0.85, "lower_mark_eV": -1.9, "upper_mark_eV": -0.3}, "Te 5s": {"electrons_per_atom": 1.7, "centre_eV": -10.57, "lower_mark_eV": -11.0, "upper_mark_eV": -9.8}, "Te 5p": {"electrons_per_atom": 4.6, "centre_eV": -2.14, "lower_mark_eV": -3.4, "upper_mark_eV": -1.2}}, "states_at_the_fermi_level_per_eV_per_atom": 0.19, "mean_states_per_eV_per_atom_in_ranges_from_the_fermi_level": {"−1.5 to 0 eV": 0.69, "−0.3 to 0 eV": null, "0 to 0.3 eV": 0.21, "0 to 1.5 eV": 0.57}, "shares_at_the_fermi_level_percent": {"U 5f": 75, "Te 5p": 17, "U 6d": 5, "Te 5s": 1, "the rest": 2}, "states_at_the_fermi_level_per_eV_per_atom_of_its_element": {"U 6d": 0.056, "U 5f": 0.86, "Te 5s": 0.004, "Te 5p": 0.065}}, "ground_state": {"method": "r²SCAN+rVV10", "program": "our DFT code", "energy_above_hull_meV_per_atom": 0, "magnetic_order": "ferromagnetic", "kind_of_order_is_decided_in_this_method": false}, "notes_on_the_results": {"notes": ["Part of U 6d lies far down, among the s bands, which pull its lower mark down to −10.6 eV, and can pull its centre too, which comes out at −3.45 eV, so neither is given as a value.", "No value is given for the mean density of states from −0.3 to 0 eV, since the k-mesh may be too coarse for it.", "Within 1.5 eV of the Fermi level the density of states, per eV and atom and averaged over about 0.1 eV, is highest (1.76) at the upper end of that range. Within 1.5 eV of the Fermi level it is lowest (0.11) at −0.50 eV.", "The remaining notes are on the crystal's structure and ground state.", "The ground state's moments on uranium are the spins alone, without the orbital moments that spin–orbit coupling brings. The real moments on uranium, and their order, may be quite different, and in many such metals they vanish.", "The magnetic order is undecided, since an order that lay near or below parallel spins in rougher runs has no final run on this structure.", "The gap depends on the magnetic order: on the k-points of the final runs in r²SCAN+rVV10, an order with opposed spins at +11.9 meV per U has a gap of about 0.4 eV, where the given order has none.", "Spin–orbit coupling's changes are from two runs, with it and without it. The run without it is a repeat from larger moments, since a first one ended in another state. The run without it has the ground state's energy to within 3 meV per atom, and no repeat with it ended clearly lower, though a few starts can't rule out a lower state. The first runs, with the coupling and without it, were on our DFT code, and the repeats on 0.2.0.", "The ground state's bands, in r²SCAN+rVV10, touch or overlap only slightly, and that functional can close a real gap."]}, "run_times": {"this_property": ["Our DFT code, r²SCAN+rVV10 single point with density of states (24 atoms, 60 k-points, 432-point k-mesh for the density of states, spin-polarised): 42 min on 32 vCPUs (Intel Xeon)."]}}